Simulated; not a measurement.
{"series": "GaN with 16 Mg on cation sites and 8 X on cation sites, in a cell of 48 formula units, stress-free", "what_changes": "the element X", "about": "These values are gathered from the members' own records, and the series may have further members that aren't given here. A pair of members is compared in the methods that have both. The methods disagree on it if two put it in opposite orders, each by more than any stated margin, and it's otherwise too close to tell if one is within that margin. Signs are counted likewise. A percentage is null where the mean size is within the margin. Agreement between methods doesn't show that they're right.", "quantities": [{"quantity": "the rock salt phase's energy over the wurtzite phase's, in meV per formula unit", "methods_and_checks": ["DFT, from structures that the learned potential PET-MAD proposed. Each semilocal functional has its own relaxations, and any other method is a single point on those of r²SCAN+rVV10. Rock salt's cations are always quasi-random. The nearest checks against measurements follow, for r²SCAN+rVV10. The dopant's share past which rock salt is lower than wurtzite, against where it first appears in films: 33% off on 4 values (mark 25%). This missed our marks. It's 49% against 35 to 40% in AlScN, 37% against 58% in ZnMgO, and 19% against 30% in AlCrN."], "members": [{"member": "Nb", "r²SCAN+rVV10": 225.3, "r²SCAN": 277.3, "PBEsol": 198.5, "LDA": 182.8, "HSE06": 276.4}, {"member": "Ta", "r²SCAN+rVV10": 204.6, "r²SCAN": 258.0, "PBEsol": 182.2, "LDA": 169.4, "HSE06": 252.3}], "agreement": {"margin": 2.0, "all methods": {"on_each_member's_sign": {"agree": 2, "disagree": 0}, "on_each_pair's_order": {"agree": 1, "disagree": 0}}, "r²SCAN against r²SCAN+rVV10": {"on_each_member's_sign": {"agree": 2, "disagree": 0}, "on_each_pair's_order": {"agree": 1, "disagree": 0}, "mean_difference": 52.7, "mean_absolute_difference_as_percent_of_the_mean_size": 24.5, "mean_absolute_difference_in_changes_between_members_as_percent_of_their_mean_size": 6.8}, "PBEsol against r²SCAN+rVV10": {"on_each_member's_sign": {"agree": 2, "disagree": 0}, "on_each_pair's_order": {"agree": 1, "disagree": 0}, "mean_difference": -24.6, "mean_absolute_difference_as_percent_of_the_mean_size": 11.4, "mean_absolute_difference_in_changes_between_members_as_percent_of_their_mean_size": 21.3}, "LDA against r²SCAN+rVV10": {"on_each_member's_sign": {"agree": 2, "disagree": 0}, "on_each_pair's_order": {"agree": 1, "disagree": 0}, "mean_difference": -38.8, "mean_absolute_difference_as_percent_of_the_mean_size": 18.1, "mean_absolute_difference_in_changes_between_members_as_percent_of_their_mean_size": 35.3}, "HSE06 against r²SCAN+rVV10": {"on_each_member's_sign": {"agree": 2, "disagree": 0}, "on_each_pair's_order": {"agree": 1, "disagree": 0}, "mean_difference": 49.4, "mean_absolute_difference_as_percent_of_the_mean_size": 23.0, "mean_absolute_difference_in_changes_between_members_as_percent_of_their_mean_size": 16.4}}}, {"quantity": "the wurtzite phase's gap, in eV", "methods_and_checks": ["DFT, from structures that the learned potential PET-MAD proposed. Each semilocal functional has its own relaxations, and any other method is a single point on those of r²SCAN+rVV10. The gap counts a defect's level. The nearest checks against measurements follow. The HSE06 gap, against AlScN, AlBN, AlYN and ZnMgO films: 12% off on 13 values (mark 10%); the changes are 39% off; 7 of 8 go the right way. This missed our marks."], "members": [{"member": "Nb", "r²SCAN+rVV10": 1.52, "r²SCAN": 1.54, "PBEsol": 1.27, "LDA": 1.22, "HSE06": 2.31}, {"member": "Ta", "r²SCAN+rVV10": 1.86, "r²SCAN": 1.87, "PBEsol": 1.43, "LDA": 1.51, "HSE06": 2.66}], "agreement": {"margin": 0.03, "all methods": {"on_each_member's_sign": {"agree": 2, "disagree": 0}, "on_each_pair's_order": {"agree": 1, "disagree": 0}}, "r²SCAN against r²SCAN+rVV10": {"on_each_member's_sign": {"agree": 2, "disagree": 0}, "on_each_pair's_order": {"agree": 1, "disagree": 0}, "mean_difference": 0.015, "mean_absolute_difference_as_percent_of_the_mean_size": 0.9, "mean_absolute_difference_in_changes_between_members_as_percent_of_their_mean_size": 2.9}, "PBEsol against r²SCAN+rVV10": {"on_each_member's_sign": {"agree": 2, "disagree": 0}, "on_each_pair's_order": {"agree": 1, "disagree": 0}, "mean_difference": -0.34, "mean_absolute_difference_as_percent_of_the_mean_size": 20.1, "mean_absolute_difference_in_changes_between_members_as_percent_of_their_mean_size": 52.9}, "LDA against r²SCAN+rVV10": {"on_each_member's_sign": {"agree": 2, "disagree": 0}, "on_each_pair's_order": {"agree": 1, "disagree": 0}, "mean_difference": -0.325, "mean_absolute_difference_as_percent_of_the_mean_size": 19.2, "mean_absolute_difference_in_changes_between_members_as_percent_of_their_mean_size": 14.7}, "HSE06 against r²SCAN+rVV10": {"on_each_member's_sign": {"agree": 2, "disagree": 0}, "on_each_pair's_order": {"agree": 1, "disagree": 0}, "mean_difference": 0.795, "mean_absolute_difference_as_percent_of_the_mean_size": 47.0, "mean_absolute_difference_in_changes_between_members_as_percent_of_their_mean_size": 2.9}}}, {"quantity": "the barrier to uniform reversal by the layered hexagonal structure, in meV per formula unit", "methods_and_checks": ["DFT, from structures that the learned potential PET-MAD proposed. Each semilocal functional has its own relaxations, and any other method is a single point on those of r²SCAN+rVV10. A barrier is its top over the starting state, so it leaves out the larger climb from any lower structure on the way. Barriers have no measured values. The nearest checks against measurements follow, for r²SCAN+rVV10. The steepest slope of a uniform reversal's energy against its polarisation, in stress-free cells, against alloy films' coercive fields: 4.0 times as large on 9 values (mark 50%). This missed our marks. In clamped AlScN it's 6 times. Films switch by nuclei and moving walls. That slope's relative changes, against those of coercive fields: the changes are 39% off; 12 of 14 go the right way. This met our marks."], "members": [{"member": "Nb", "r²SCAN+rVV10": 116.2, "r²SCAN": 129.4, "PBEsol": 102.5, "LDA": 95.7, "HSE06": 127.1}, {"member": "Ta", "r²SCAN+rVV10": 111.1, "r²SCAN": 124.6, "PBEsol": 99.3, "LDA": 93.9, "HSE06": 120.1}], "agreement": {"margin": 2.0, "all methods": {"on_each_member's_sign": {"agree": 2, "disagree": 0}, "on_each_pair's_order": {"agree": 0, "disagree": 0, "too_close_to_tell": 1}}, "r²SCAN against r²SCAN+rVV10": {"on_each_member's_sign": {"agree": 2, "disagree": 0}, "on_each_pair's_order": {"agree": 1, "disagree": 0}, "mean_difference": 13.4, "mean_absolute_difference_as_percent_of_the_mean_size": 11.7, "mean_absolute_difference_in_changes_between_members_as_percent_of_their_mean_size": 5.9}, "PBEsol against r²SCAN+rVV10": {"on_each_member's_sign": {"agree": 2, "disagree": 0}, "on_each_pair's_order": {"agree": 1, "disagree": 0}, "mean_difference": -12.8, "mean_absolute_difference_as_percent_of_the_mean_size": 11.2, "mean_absolute_difference_in_changes_between_members_as_percent_of_their_mean_size": 37.3}, "LDA against r²SCAN+rVV10": {"on_each_member's_sign": {"agree": 2, "disagree": 0}, "on_each_pair's_order": {"agree": 0, "disagree": 0, "too_close_to_tell": 1}, "mean_difference": -18.8, "mean_absolute_difference_as_percent_of_the_mean_size": 16.6, "mean_absolute_difference_in_changes_between_members_as_percent_of_their_mean_size": 64.7}, "HSE06 against r²SCAN+rVV10": {"on_each_member's_sign": {"agree": 2, "disagree": 0}, "on_each_pair's_order": {"agree": 1, "disagree": 0}, "mean_difference": 9.95, "mean_absolute_difference_as_percent_of_the_mean_size": 8.8, "mean_absolute_difference_in_changes_between_members_as_percent_of_their_mean_size": 37.3}}}, {"quantity": "the barrier on the lowest free path found, in meV per formula unit", "methods_and_checks": ["DFT, from structures that the learned potential PET-MAD proposed. Each semilocal functional has its own relaxations, and any other method is a single point on those of r²SCAN+rVV10. A barrier is its top over the starting state, so it leaves out the larger climb from any lower structure on the way. On a free path the rows of atoms needn't reverse in step, so its barrier depends on the cell's size. The main method is r²SCAN+rVV10. The other methods have only the saddle that is highest in the main one. Barriers have no measured values. The nearest checks against measurements follow, for r²SCAN+rVV10. The steepest slope of a uniform reversal's energy against its polarisation, in stress-free cells, against alloy films' coercive fields: 4.0 times as large on 9 values (mark 50%). This missed our marks. In clamped AlScN it's 6 times. Films switch by nuclei and moving walls. That slope's relative changes, against those of coercive fields: the changes are 39% off; 12 of 14 go the right way. This met our marks."], "members": [{"member": "Nb", "r²SCAN+rVV10": 58.0, "r²SCAN": 54.1, "PBEsol": 53.1, "LDA": 56.9, "HSE06": 51.1}, {"member": "Ta", "r²SCAN+rVV10": 49.9, "r²SCAN": 46.7, "PBEsol": 45.8, "LDA": 48.9, "HSE06": 44.5}], "agreement": {"margin": 2.0, "all methods": {"on_each_member's_sign": {"agree": 2, "disagree": 0}, "on_each_pair's_order": {"agree": 1, "disagree": 0}}, "r²SCAN against r²SCAN+rVV10": {"on_each_member's_sign": {"agree": 2, "disagree": 0}, "on_each_pair's_order": {"agree": 1, "disagree": 0}, "mean_difference": -3.55, "mean_absolute_difference_as_percent_of_the_mean_size": 6.6, "mean_absolute_difference_in_changes_between_members_as_percent_of_their_mean_size": 8.6}, "PBEsol against r²SCAN+rVV10": {"on_each_member's_sign": {"agree": 2, "disagree": 0}, "on_each_pair's_order": {"agree": 1, "disagree": 0}, "mean_difference": -4.5, "mean_absolute_difference_as_percent_of_the_mean_size": 8.3, "mean_absolute_difference_in_changes_between_members_as_percent_of_their_mean_size": 9.9}, "LDA against r²SCAN+rVV10": {"on_each_member's_sign": {"agree": 2, "disagree": 0}, "on_each_pair's_order": {"agree": 1, "disagree": 0}, "mean_difference": -1.05, "mean_absolute_difference_as_percent_of_the_mean_size": 1.9, "mean_absolute_difference_in_changes_between_members_as_percent_of_their_mean_size": 1.2}, "HSE06 against r²SCAN+rVV10": {"on_each_member's_sign": {"agree": 2, "disagree": 0}, "on_each_pair's_order": {"agree": 1, "disagree": 0}, "mean_difference": -6.15, "mean_absolute_difference_as_percent_of_the_mean_size": 11.4, "mean_absolute_difference_in_changes_between_members_as_percent_of_their_mean_size": 18.5}}}, {"quantity": "the polarisation that reverses by the layered hexagonal structure, in μC/cm²", "methods_and_checks": ["DFT, from structures that the learned potential PET-MAD proposed. Each semilocal functional has its own relaxations, and any other method is a single point on those of r²SCAN+rVV10. The nearest checks against measurements follow, for r²SCAN+rVV10. The polarisation, against the remanent one of AlScN, AlBN, AlYN, AlGdN, GaScN and ZnMgO films: 7% off on 15 values (mark 10%); the changes are 37% off; 6 of 6 go the right way. This met our marks."], "members": [{"member": "Nb", "r²SCAN+rVV10": 117.9, "r²SCAN": 117.8, "PBEsol": 117.5, "LDA": 119.1}, {"member": "Ta", "r²SCAN+rVV10": 117.9, "r²SCAN": 117.8, "PBEsol": 117.5, "LDA": 119.2}], "agreement": {"margin": 0.3, "all methods": {"on_each_member's_sign": {"agree": 2, "disagree": 0}, "on_each_pair's_order": {"agree": 0, "disagree": 0, "too_close_to_tell": 1}}, "r²SCAN against r²SCAN+rVV10": {"on_each_member's_sign": {"agree": 2, "disagree": 0}, "on_each_pair's_order": {"agree": 0, "disagree": 0, "too_close_to_tell": 1}, "mean_difference": -0.1, "mean_absolute_difference_as_percent_of_the_mean_size": 0.1, "mean_absolute_difference_in_changes_between_members_as_percent_of_their_mean_size": null}, "PBEsol against r²SCAN+rVV10": {"on_each_member's_sign": {"agree": 2, "disagree": 0}, "on_each_pair's_order": {"agree": 0, "disagree": 0, "too_close_to_tell": 1}, "mean_difference": -0.4, "mean_absolute_difference_as_percent_of_the_mean_size": 0.3, "mean_absolute_difference_in_changes_between_members_as_percent_of_their_mean_size": null}, "LDA against r²SCAN+rVV10": {"on_each_member's_sign": {"agree": 2, "disagree": 0}, "on_each_pair's_order": {"agree": 0, "disagree": 0, "too_close_to_tell": 1}, "mean_difference": 1.25, "mean_absolute_difference_as_percent_of_the_mean_size": 1.1, "mean_absolute_difference_in_changes_between_members_as_percent_of_their_mean_size": null}}}]}